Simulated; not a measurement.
{"formula": "Ti2RuGe2", "space_group": "P4/mbm", "property": "optical response and colour of a metal", "method": {"name": "r²SCAN", "program": "dft", "known_error": "In our tests on 21 metals, its reflectance near 633 nm missed the measured one by 4 percentage points in the median, but by 19 to 28 in copper, TiN and AuAl₂, and in an earlier test by 38 in VN."}, "notes": ["The spectrum is that of independent particles, without local fields or spin–orbit coupling. The free electrons' damping isn't calculated, but taken as 0.1 eV. The transitions between bands are smeared by 0.1 eV, and their lifetimes, which would smooth peaks and dips, are left out.", "A reflectance is a flat surface's at normal incidence, and the colour is that of its mirror reflection in daylight. They and ε are means over polarisations. The film is free-standing and has that mean ε, and the sunlight is AM1.5G. The sphere is far smaller than the wavelength, and a value for a range is a mean over photon energy.", "The lowest plasmon is taken as the first energy at which ε₁ rises through zero with an ε₂ under 2, or under 5 if that zero is sharp. The strongest peak of energy loss can lie far higher. Over 8 eV ε₁ often grazes zero, so the plasmon can be many eV wide, and another zero could have counted. Its energy hasn't been tested against measurement."], "structure": {"cell": {"a": 6.327, "c": 3.846}, "sites": [["Ti", "4g", 0.1677, 0.6677, 0], ["Ru", "2b", 0, 0, 0.5], ["Ge", "4h", 0.361, 0.861, 0.5]], "relaxed_in": "r²SCAN", "starting_structure": "a calculated one from the Alexandria database"}, "values": {"unscreened_plasma_energy_of_free_electrons_eV": 2.4, "least_unscreened_plasma_energy_over_polarisations_eV": 2.04, "polarisation_of_plasmon_and_onset": "along c", "lowest_plasmon_eV": 19.7, "interband_onset_eV": null, "reflectance_percent": {"450 nm": 50, "550 nm": 51, "633 nm": 49, "650 nm": 48}, "permittivity_at_633_nm": {"ε1": 8.2, "ε2": 21}, "interband_ε2": {"0.5 eV": 36, "0.75 eV": 43, "1 eV": 37, "1.25 eV": 32, "1.5 eV": 28, "2 eV": 21, "3 eV": 15, "5 eV": 8.9}, "colour_CIELAB": {"L*": 76, "a*": -1, "b*": 1, "C*": 2}, "sunlight_absorbed_by_an_opaque_piece_percent": 46, "daylight_through_a_10_nm_film_percent": 20, "width_of_hyperbolic_range_eV": 0.0, "absorption_of_a_small_sphere_in_water_um2_per_um3": {"400 to 700 nm": 12, "700 to 1350 nm": 5.0}, "mean_interband_ε2_from_800_to_2500_nm": 36}, "ground_state": {"method": "r²SCAN", "program": "dft", "energy_above_hull_meV_per_atom": 83, "magnetic_order": "none"}, "notes_on_the_results": {"notes": ["The free electrons' plasma energy is 2.40 eV (2.0 across c and 3.0 along c). The plasmon is given for light polarised along c, where the crystal conducts best. That polarisation's ε₁ first rises through zero at 0.39 eV, but with an ε₂ of 54 that is too damped to count as a plasmon. The lowest zero that is sharp, or has little loss, is the plasmon at 19.70 eV.", "Up to 8 eV, the mean ε₂ of the transitions between bands has a local peak of 44 at 0.7 eV. For light polarised along c, the ε₂ of the transitions between bands is already over 1 at 0.3 eV, the lowest energy that is looked at, so no onset is given. A clear window, in which it stays under 1 just above the plasmon, is looked for only where the plasmon lies under 5 eV.", "At 633 nm, by axis, ε is 10 + 25i across c and 4.6 + 12i along c. Depending on the polarisation, it reflects 53% across c and 41% along c, a contrast of 12 points.", "The absorption of a small sphere of it in water has no strong, clear peak between 0.5 and 5 eV, but rises to 46 μm² per μm³ by 5 eV. The sphere's plasmon needs ε₁ near −3.5 and a small ε₂.", "From 2.39 eV to 3.93 eV, ε₁ is negative for one polarisation and positive for another, and that is the widest of several such stretches. But to count as hyperbolic it has to be larger in size than ε₂ in both, and no such range is 0.05 eV wide. Within that stretch it comes nearest at 3.00 eV, where ε is −3.3 + 16i across c and 7.2 + 12i along c."]}, "run_times": {"this_property": ["r²SCAN single point with independent-particle optics (10 atoms, 384 k-points, 96-point k-mesh for the optics, 147 bands, k·p interpolation between the k-points): 49 s on 4 vCPUs (AMD EPYC)."]}}